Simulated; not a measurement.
{"formula": "YMg2Au4In", "space_group": "R-3m", "property": "optical response and colour of a metal", "method": {"name": "r²SCAN", "program": "dft", "known_error": "In our tests on 21 metals, its reflectance near 633 nm missed the measured one by 4 percentage points in the median, but by 19 to 28 in copper, TiN and AuAl₂, and in an earlier test by 38 in VN."}, "notes": ["The spectrum is that of independent particles, without local fields or spin–orbit coupling. The free electrons' damping isn't calculated, but taken as 0.1 eV. The transitions between bands are smeared by 0.1 eV, and their lifetimes, which would smooth peaks and dips, are left out.", "A reflectance is a flat surface's at normal incidence, and the colour is that of its mirror reflection in daylight. They and ε are means over polarisations. The film is free-standing and has that mean ε, and the sunlight is AM1.5G. The sphere is far smaller than the wavelength, and a value for a range is a mean over photon energy. The dip is the lowest clear local minimum from 390 to 750 nm, and its place is only rough.", "r²SCAN puts the filled d bands of Au too high, so any transitions from them begin too low, in a true metal by some tenths of an eV.", "The lowest plasmon is taken as the first energy at which ε₁ rises through zero with an ε₂ under 2, or under 5 if that zero is sharp. The strongest peak of energy loss can lie far higher. Over 8 eV ε₁ often grazes zero, so the plasmon can be many eV wide, and another zero could have counted. Its energy hasn't been tested against measurement."], "structure": {"cell": {"a": 4.625, "c": 25.974}, "sites": [["Y", "3a", 0, 0, 0], ["Mg", "6c", 0, 0, 0.2442], ["Au", "6c", 0, 0, 0.1192], ["Au", "6c", 0, 0, 0.3885], ["In", "3b", 0, 0, 0.5]], "relaxed_in": "r²SCAN", "starting_structure": "a calculated one from the Alexandria database"}, "values": {"unscreened_plasma_energy_of_free_electrons_eV": 5.64, "polarisation_of_plasmon_and_onset": "none, as they are those of the mean ε", "lowest_plasmon_eV": 11.49, "interband_onset_eV": null, "reflectance_percent": {"450 nm": 71, "550 nm": 63, "633 nm": 64, "650 nm": 65}, "permittivity_at_633_nm": {"ε1": -10, "ε2": 17}, "dip_in_reflectance": {"wavelength_nm": 580, "reflectance_percent": 62}, "interband_ε2": {"0.5 eV": 74, "0.75 eV": 53, "1 eV": 43, "1.25 eV": 39, "1.5 eV": 24, "2 eV": 16, "3 eV": 7.7, "5 eV": 4.7}, "plasmonic_quality_−ε1/ε2_at_633_nm": 0.62, "colour_CIELAB": {"L*": 84, "a*": 2, "b*": -5, "C*": 6}, "sunlight_absorbed_by_an_opaque_piece_percent": 29, "daylight_through_a_10_nm_film_percent": 23, "width_of_hyperbolic_range_eV": 0.0, "absorption_of_a_small_sphere_in_water_um2_per_um3": {"400 to 700 nm": 15, "700 to 1350 nm": 3.7}, "mean_interband_ε2_from_800_to_2500_nm": 45}, "ground_state": {"method": "r²SCAN", "program": "dft", "energy_above_hull_meV_per_atom": 85, "magnetic_order": "none"}, "notes_on_the_results": {"notes": ["The free electrons' plasma energy is 5.64 eV (5.6 across c and 5.7 along c). With the transitions between bands, the lowest plasmon lies at 11.49 eV, where the mean ε₁ rises through zero and ε₂, with the free electrons' part, is 1.3.", "Up to 8 eV, the mean ε₂ of the transitions between bands has a local peak of 5.9 at 4.5 eV. It is already over 1 at 0.3 eV, the lowest energy that is looked at, so no onset is given. A clear window, in which it stays under 1 just above the plasmon, is looked for only where the plasmon lies under 5 eV.", "At 633 nm, by axis, ε is −6.3 + 16i across c and −19 + 19i along c. Depending on the polarisation, it reflects 59% across c and 75% along c, a contrast of 16 points.", "The absorption of a small sphere of it in water has no strong, clear peak between 0.5 and 5 eV, but rises to 106 μm² per μm³ by 5 eV. The sphere's plasmon needs ε₁ near −3.5 and a small ε₂.", "From 7.29 eV to 7.46 eV, ε₁ is negative for one polarisation and positive for another. But to count as hyperbolic it has to be larger in size than ε₂ in both, and no such range is 0.05 eV wide. Within that stretch it comes nearest at 7.40 eV, where ε is −0.21 + 3.1i across c and 0.14 + 3.0i along c."]}, "run_times": {"this_property": ["r²SCAN single point with independent-particle optics (8 atoms, 400 k-points, 113 bands, k·p interpolation between the k-points): 2.0 min on 4 vCPUs (Intel Xeon)."]}}